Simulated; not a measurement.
{"material": "amorphous Ga₀.₆Sc₀.₄O₁.₅ on GaN", "family": "amorphous insulators on GaN and silicon carbide", "design": {"channel": "GaN", "host": "Ga", "guest": "Sc", "share": 0.4, "nitrogen": 0}, "what": "one periodic stack of amorphous Ga₀.₆Sc₀.₄O₁.₅ and GaN(0001), with two interfaces", "formula": "Ga150Sc20H18N120O84", "method": "Quenched from the melt with the learned potential PET-MAD, and partly relaxed in r²SCAN with the channel's inner planes held. The barriers use this stack's line-up, HSE06 edges for the channel, and dielectric-dependent PBE0 edges for the vibrating glass. The channel is two mirrored halves, whose backs are capped with hydrogen and face each other across a gap.", "check_against_measurements": {"summary": "Barriers for holes were compared with 18 photoemission values from three groups, mostly of simple oxides on GaN. A change of insulator within one group's values was 0.63 eV off, against 1.03 eV for predicting no change, but among the metal oxides alone it was hardly better than predicting no change. Barriers for electrons failed the same check (1.6 eV off, no better than no change), and oxynitrides, the interface's own dipole and the other properties are unchecked.", "properties": {"barrier for holes": {"bar": "missed, with an error in a change of 0.63 eV, where 0.5 was allowed and predicting no change gives 1.03", "least_change_taken_as_resolved": "0.65 eV"}}, "failed": {"barrier for electrons": "an error in a change of 1.63 eV, against a bar of 0.50 and 1.60 for predicting no change"}}, "known_limit": "Against 12 measured cases on GaN and SiC, ten of this method's conduction edges were within about 0.8 eV, as often high as low. MgO's was about 3 eV too low, and that of an oxide of Al and Ti 1.5 eV too high. So a change in the barrier for electrons between insulators was no better than predicting none.", "caveats": ["By our own rule, a cell is partly crystallised if its cations' strongest Bragg peak is over half a perfect crystal's. Glassy ones have 0.15 to 0.4 of it, and some lie between.", "The hybrid's gaps of these glasses can miss those of real films by about 2 eV either way. Silica's is 9.9 eV against a measured 8.9 (Afanas'ev and Stesmans, 2000), and MgO's barriers on GaN are 2.3 eV for holes and 0.1 for electrons, against a measured 1.2 and 2.8 (Supardan and colleagues, 2019)."], "against_photoemission": "This very pair wasn't compared. In the check's Ga₂O₃ on GaN, the insulator's conduction edge over the channel's valence edge is 0.38 eV below one group's measured value, and the barrier for holes is within 0.1 eV of one group's measured value. This design may miss by another amount.", "quench_ps": 13.8, "partly_crystallised": false, "strongest_bragg_peak_of_the_cations": 0.155, "barriers_ev": {"electrons": 1.229, "holes": 0.969}, "r2scan_gap_at_one_k_point_ev": 2.154, "largest_force_left_ev_angstrom": 0.108, "structure_from_learned_potential": {"lattice_angstrom": [[9.567, 5.524, 0.0], [-9.567, 5.524, 0.0], [0.0, 0.0, 46.466]], "sites_fractional": [["Ga", 0.9986, 0.5008, 0.6019], ["Ga", 0.1638, 0.8348, 0.6038], ["Ga", 0.9978, 0.0066, 0.6041], ["Ga", 0.1649, 0.3378, 0.6039], ["Ga", 0.3317, 0.6709, 0.6038], ["Ga", 0.337, 0.1639, 0.6053], ["Ga", 0.4939, 0.495, 0.6018], ["Ga", 0.6587, 0.8266, 0.6046], ["Ga", 0.5033, 0.0021, 0.6036], ["Ga", 0.6673, 0.338, 0.6033], ["Ga", 0.8343, 0.6722, 0.6023], ["Ga", 0.8294, 0.1657, 0.6022], ["N", 0.1648, 0.6689, 0.5897], ["N", 0.3342, 0.9985, 0.5902], ["N", 0.1705, 0.1709, 0.5919], ["N", 0.3299, 0.5031, 0.59], ["N", 0.4979, 0.8333, 0.5896], ["N", 0.4982, 0.3304, 0.5895], ["N", 0.6633, 0.6637, 0.5898], ["N", 0.8263, 0.9955, 0.5903], ["N", 0.666, 0.1713, 0.5898], ["N", 0.8332, 0.5036, 0.5895], ["N", 0.9996, 0.8405, 0.5897], ["N", 0.9969, 0.3325, 0.5891], ["Ga", 0.1669, 0.6675, 0.5478], ["Ga", 0.3336, 0.9999, 0.5482], ["Ga", 0.1678, 0.1673, 0.5487], ["Ga", 0.3325, 0.5006, 0.5479], ["Ga", 0.4998, 0.8332, 0.5479], ["Ga", 0.4996, 0.3323, 0.5478], ["Ga", 0.6664, 0.6667, 0.5478], ["Ga", 0.8322, 0.9987, 0.5481], ["Ga", 0.6663, 0.1672, 0.5478], ["Ga", 0.8331, 0.5003, 0.5476], ["Ga", 0.0004, 0.8346, 0.5479], ["Ga", 0.9998, 0.3332, 0.5475], ["N", 0.0, 0.5, 0.5342], ["N", 0.1667, 0.8333, 0.5342], ["N", 0.0, 0.0, 0.5342], ["N", 0.1667, 0.3333, 0.5342], ["N", 0.3333, 0.6667, 0.5342], ["N", 0.3333, 0.1667, 0.5342], ["N", 0.5, 0.5, 0.5342], ["N", 0.6667, 0.8333, 0.5342], ["N", 0.5, 0.0, 0.5342], ["N", 0.6667, 0.3333, 0.5342], ["N", 0.8333, 0.6667, 0.5342], ["N", 0.8333, 0.1667, 0.5342], ["Ga", 0.0, 0.5, 0.492], ["Ga", 0.1667, 0.8333, 0.492], ["Ga", 0.0, 0.0, 0.492], ["Ga", 0.1667, 0.3333, 0.492], ["Ga", 0.3333, 0.6667, 0.492], ["Ga", 0.3333, 0.1667, 0.492], ["Ga", 0.5, 0.5, 0.492], ["Ga", 0.6667, 0.8333, 0.492], ["Ga", 0.5, 0.0, 0.492], ["Ga", 0.6667, 0.3333, 0.492], ["Ga", 0.8333, 0.6667, 0.492], ["Ga", 0.8333, 0.1667, 0.492], ["N", 0.1667, 0.6667, 0.4783], ["N", 0.3333, 1.0, 0.4783], ["N", 0.1667, 0.1667, 0.4783], ["N", 0.3333, 0.5, 0.4783], ["N", 0.5, 0.8333, 0.4783], ["N", 0.5, 0.3333, 0.4783], ["N", 0.6667, 0.6667, 0.4783], ["N", 0.8333, 1.0, 0.4783], ["N", 0.6667, 0.1667, 0.4783], ["N", 0.8333, 0.5, 0.4783], ["N", 0.0, 0.8333, 0.4783], ["N", 1.0, 0.3333, 0.4783], ["Ga", 0.1667, 0.6667, 0.4361], ["Ga", 0.3333, 1.0, 0.4361], ["Ga", 0.1667, 0.1667, 0.4361], ["Ga", 0.3333, 0.5, 0.4361], ["Ga", 0.5, 0.8333, 0.4361], ["Ga", 0.5, 0.3333, 0.4361], ["Ga", 0.6667, 0.6667, 0.4361], ["Ga", 0.8333, 1.0, 0.4361], ["Ga", 0.6667, 0.1667, 0.4361], ["Ga", 0.8333, 0.5, 0.4361], ["Ga", 0.0, 0.8333, 0.4361], ["Ga", 1.0, 0.3333, 0.4361], ["N", 0.0, 0.5, 0.4224], ["N", 0.1667, 0.8333, 0.4224], ["N", 0.0, 0.0, 0.4224], ["N", 0.1667, 0.3333, 0.4224], ["N", 0.3333, 0.6667, 0.4224], ["N", 0.3333, 0.1667, 0.4224], ["N", 0.5, 0.5, 0.4224], ["N", 0.6667, 0.8333, 0.4224], ["N", 0.5, 0.0, 0.4224], ["N", 0.6667, 0.3333, 0.4224], ["N", 0.8333, 0.6667, 0.4224], ["N", 0.8333, 0.1667, 0.4224], ["Ga", 0.0, 0.5, 0.3803], ["Ga", 0.1667, 0.8333, 0.3803], ["Ga", 0.0, 0.0, 0.3803], ["Ga", 0.1667, 0.3333, 0.3803], ["Ga", 0.3333, 0.6667, 0.3803], ["Ga", 0.3333, 0.1667, 0.3803], ["Ga", 0.5, 0.5, 0.3803], ["Ga", 0.6667, 0.8333, 0.3803], ["Ga", 0.5, 0.0, 0.3803], ["Ga", 0.6667, 0.3333, 0.3803], ["Ga", 0.8333, 0.6667, 0.3803], ["Ga", 0.8333, 0.1667, 0.3803], ["N", 0.1667, 0.6667, 0.3665], ["N", 0.3333, 1.0, 0.3665], ["N", 0.1667, 0.1667, 0.3665], ["N", 0.3333, 0.5, 0.3665], ["N", 0.5, 0.8333, 0.3665], ["N", 0.5, 0.3333, 0.3665], ["N", 0.6667, 0.6667, 0.3665], ["N", 0.8333, 1.0, 0.3665], ["N", 0.6667, 0.1667, 0.3665], ["N", 0.8333, 0.5, 0.3665], ["N", 0.0, 0.8333, 0.3665], ["N", 1.0, 0.3333, 0.3665], ["H", 0.3333, 1.0, 0.3445], ["H", 0.1667, 0.1667, 0.3445], ["H", 0.3333, 0.5, 0.3445], ["H", 0.5, 0.8333, 0.3445], ["H", 0.6667, 0.6667, 0.3445], ["H", 0.6667, 0.1667, 0.3445], ["H", 0.8333, 0.5, 0.3445], ["H", 0.0, 0.8333, 0.3445], ["H", 1.0, 0.3333, 0.3445], ["Ga", 0.9991, 0.4962, 0.9978], ["Ga", 0.1633, 0.8321, 0.9981], ["Ga", 0.9985, 0.9981, 0.9989], ["Ga", 0.1657, 0.331, 0.0012], ["Ga", 0.3302, 0.6651, 0.0013], ["Ga", 0.3341, 0.166, 0.999], ["Ga", 0.4962, 0.4949, 0.0025], ["Ga", 0.6628, 0.8338, 0.0013], ["Ga", 0.4974, 0.0007, 0.0007], ["Ga", 0.6669, 0.3316, 0.999], ["Ga", 0.8312, 0.6672, 0.0009], ["Ga", 0.8337, 0.1664, 0.9988], ["N", 0.1622, 0.6645, 0.013], ["N", 0.3294, 0.9979, 0.0134], ["N", 0.1654, 0.1629, 0.0134], ["N", 0.3306, 0.4989, 0.0145], ["N", 0.4964, 0.8329, 0.0143], ["N", 0.5015, 0.3309, 0.0144], ["N", 0.6634, 0.6662, 0.0142], ["N", 0.8324, 0.999, 0.0129], ["N", 0.6673, 0.1648, 0.0136], ["N", 0.834, 0.5003, 0.0124], ["N", 0.9976, 0.8336, 0.0137], ["N", 0.9988, 0.3318, 0.014], ["Ga", 0.1652, 0.6663, 0.0552], ["Ga", 0.3324, 0.9996, 0.0554], ["Ga", 0.1667, 0.1657, 0.0555], ["Ga", 0.3328, 0.4999, 0.0564], ["Ga", 0.4995, 0.8335, 0.0562], ["Ga", 0.5005, 0.3323, 0.056], ["Ga", 0.6666, 0.6668, 0.0562], ["Ga", 0.834, 0.0006, 0.0555], ["Ga", 0.6672, 0.1666, 0.0556], ["Ga", 0.8337, 0.4997, 0.0552], ["Ga", 0.0003, 0.834, 0.0556], ["Ga", 0.9996, 0.3334, 0.0557], ["N", 0.0, 0.5, 0.0697], ["N", 0.1667, 0.8333, 0.0697], ["N", 0.0, 0.0, 0.0697], ["N", 0.1667, 0.3333, 0.0697], ["N", 0.3333, 0.6667, 0.0697], ["N", 0.3333, 0.1667, 0.0697], ["N", 0.5, 0.5, 0.0697], ["N", 0.6667, 0.8333, 0.0697], ["N", 0.5, 0.0, 0.0697], ["N", 0.6667, 0.3333, 0.0697], ["N", 0.8333, 0.6667, 0.0697], ["N", 0.8333, 0.1667, 0.0697], ["Ga", 0.0, 0.5, 0.1118], ["Ga", 0.1667, 0.8333, 0.1118], ["Ga", 0.0, 0.0, 0.1118], ["Ga", 0.1667, 0.3333, 0.1118], ["Ga", 0.3333, 0.6667, 0.1118], ["Ga", 0.3333, 0.1667, 0.1118], ["Ga", 0.5, 0.5, 0.1118], ["Ga", 0.6667, 0.8333, 0.1118], ["Ga", 0.5, 0.0, 0.1118], ["Ga", 0.6667, 0.3333, 0.1118], ["Ga", 0.8333, 0.6667, 0.1118], ["Ga", 0.8333, 0.1667, 0.1118], ["N", 0.1667, 0.6667, 0.1256], ["N", 0.3333, 1.0, 0.1256], ["N", 0.1667, 0.1667, 0.1256], ["N", 0.3333, 0.5, 0.1256], ["N", 0.5, 0.8333, 0.1256], ["N", 0.5, 0.3333, 0.1256], ["N", 0.6667, 0.6667, 0.1256], ["N", 0.8333, 1.0, 0.1256], ["N", 0.6667, 0.1667, 0.1256], ["N", 0.8333, 0.5, 0.1256], ["N", 0.0, 0.8333, 0.1256], ["N", 1.0, 0.3333, 0.1256], ["Ga", 0.1667, 0.6667, 0.1677], ["Ga", 0.3333, 1.0, 0.1677], ["Ga", 0.1667, 0.1667, 0.1677], ["Ga", 0.3333, 0.5, 0.1677], ["Ga", 0.5, 0.8333, 0.1677], ["Ga", 0.5, 0.3333, 0.1677], ["Ga", 0.6667, 0.6667, 0.1677], ["Ga", 0.8333, 1.0, 0.1677], ["Ga", 0.6667, 0.1667, 0.1677], ["Ga", 0.8333, 0.5, 0.1677], ["Ga", 0.0, 0.8333, 0.1677], ["Ga", 1.0, 0.3333, 0.1677], ["N", 0.0, 0.5, 0.1815], ["N", 0.1667, 0.8333, 0.1815], ["N", 0.0, 0.0, 0.1815], ["N", 0.1667, 0.3333, 0.1815], ["N", 0.3333, 0.6667, 0.1815], ["N", 0.3333, 0.1667, 0.1815], ["N", 0.5, 0.5, 0.1815], ["N", 0.6667, 0.8333, 0.1815], ["N", 0.5, 0.0, 0.1815], ["N", 0.6667, 0.3333, 0.1815], ["N", 0.8333, 0.6667, 0.1815], ["N", 0.8333, 0.1667, 0.1815], ["Ga", 0.0, 0.5, 0.2236], ["Ga", 0.1667, 0.8333, 0.2236], ["Ga", 0.0, 0.0, 0.2236], ["Ga", 0.1667, 0.3333, 0.2236], ["Ga", 0.3333, 0.6667, 0.2236], ["Ga", 0.3333, 0.1667, 0.2236], ["Ga", 0.5, 0.5, 0.2236], ["Ga", 0.6667, 0.8333, 0.2236], ["Ga", 0.5, 0.0, 0.2236], ["Ga", 0.6667, 0.3333, 0.2236], ["Ga", 0.8333, 0.6667, 0.2236], ["Ga", 0.8333, 0.1667, 0.2236], ["N", 0.1667, 0.6667, 0.2373], ["N", 0.3333, 1.0, 0.2373], ["N", 0.1667, 0.1667, 0.2373], ["N", 0.3333, 0.5, 0.2373], ["N", 0.5, 0.8333, 0.2373], ["N", 0.5, 0.3333, 0.2373], ["N", 0.6667, 0.6667, 0.2373], ["N", 0.8333, 1.0, 0.2373], ["N", 0.6667, 0.1667, 0.2373], ["N", 0.8333, 0.5, 0.2373], ["N", 0.0, 0.8333, 0.2373], ["N", 1.0, 0.3333, 0.2373], ["H", 0.3333, 1.0, 0.2593], ["H", 0.1667, 0.1667, 0.2593], ["H", 0.3333, 0.5, 0.2593], ["H", 0.5, 0.8333, 0.2593], ["H", 0.6667, 0.6667, 0.2593], ["H", 0.6667, 0.1667, 0.2593], ["H", 0.8333, 0.5, 0.2593], ["H", 0.0, 0.8333, 0.2593], ["H", 1.0, 0.3333, 0.2593], ["O", 0.3157, 0.4638, 0.9163], ["Ga", 0.5101, 0.3351, 0.6634], ["O", 0.6681, 0.3456, 0.8643], ["O", 0.2105, 0.1869, 0.9137], ["O", 0.644, 0.9523, 0.6895], ["O", 0.6799, 0.3115, 0.9601], ["Sc", 0.6822, 0.0156, 0.8943], ["Ga", 0.1125, 0.6785, 0.8256], ["Sc", 0.5419, 0.0349, 0.725], ["O", 0.1776, 0.6419, 0.9019], ["Ga", 0.1543, 0.5192, 0.6597], ["Ga", 0.8495, 0.7863, 0.7952], ["Sc", 0.1549, 0.9366, 0.7624], ["O", 0.6243, 0.1989, 0.6949], ["O", 0.8251, 0.1314, 0.7997], ["Ga", 0.5641, 0.6183, 0.6639], ["Ga", 0.6424, 0.6621, 0.9486], ["Sc", 0.8935, 0.3326, 0.783], ["O", 0.5032, 0.3305, 0.9146], ["Sc", 0.3295, 0.5331, 0.8311], ["Ga", 0.2251, 0.16, 0.704], ["Ga", 0.4745, 0.831, 0.6663], ["Ga", 0.1252, 0.6328, 0.7607], ["O", 0.7439, 0.5985, 0.7959], ["O", 0.5035, 0.8748, 0.8011], ["Sc", 0.9829, 0.8715, 0.6662], ["Ga", 0.3668, 0.3423, 0.9386], ["O", 0.314, 0.6745, 0.6443], ["O", 0.2382, 0.8577, 0.8466], ["O", 0.043, 0.5363, 0.7952], ["O", 0.0907, 0.2061, 0.6959], ["O", 0.7219, 0.482, 0.7369], ["O", 0.3229, 0.4195, 0.7353], ["O", 0.6882, 0.2164, 0.752], ["Sc", 0.9052, 0.8172, 0.8674], ["O", 0.9815, 0.4326, 0.7429], ["O", 0.2005, 0.8065, 0.7915], ["Ga", 0.3318, 0.5782, 0.7201], ["O", 0.3857, 0.9101, 0.6898], ["Ga", 0.1869, 0.3203, 0.8929], ["O", 0.4995, 0.4978, 0.9627], ["O", 0.1642, 0.9881, 0.6878], ["O", 0.9713, 0.7671, 0.9054], ["O", 0.4859, 0.3415, 0.7677], ["Ga", 0.6153, 0.706, 0.8766], ["Ga", 0.9908, 0.1932, 0.6628], ["O", 0.9709, 0.8337, 0.8251], ["Sc", 0.3354, 0.7688, 0.8734], ["Ga", 0.3212, 0.2748, 0.8297], ["O", 0.3136, 0.676, 0.7504], ["Sc", 0.2274, 0.2667, 0.7661], ["O", 0.2021, 0.0729, 0.7992], ["Ga", 0.694, 0.1212, 0.6693], ["O", 0.169, 0.4955, 0.6982], ["O", 0.7304, 0.8584, 0.7961], ["Sc", 0.5281, 0.7573, 0.7709], ["O", 0.5047, 0.8461, 0.907], ["O", 0.8968, 0.5587, 0.6951], ["O", 0.4752, 0.682, 0.692], ["O", 0.02, 0.219, 0.7546], ["O", 0.331, 0.1455, 0.8522], ["Sc", 0.1848, 0.5168, 0.936], ["Ga", 0.4791, 0.833, 0.946], ["O", 0.0029, 0.4659, 0.9581], ["O", 0.3946, 0.9995, 0.7544], ["O", 0.0891, 0.9935, 0.869], ["O", 0.6025, 0.0265, 0.8575], ["O", 0.2518, 0.3516, 0.8038], ["Ga", 0.003, 0.6172, 0.8939], ["O", 0.8522, 0.4707, 0.9116], ["O", 0.1357, 0.825, 0.9595], ["O", 0.2086, 0.1109, 0.7416], ["Ga", 0.5856, 0.2498, 0.7806], ["Sc", 0.854, 0.0263, 0.7667], ["O", 0.489, 0.9908, 0.9607], ["Sc", 0.6766, 0.4695, 0.8975], ["O", 0.6811, 0.3686, 0.6437], ["Ga", 0.8322, 0.3236, 0.9386], ["O", 0.4107, 0.2815, 0.6977], ["Ga", 0.0203, 0.1745, 0.9436], ["O", 0.6, 0.6651, 0.7388], ["Ga", 0.3901, 0.9453, 0.7927], ["Ga", 0.1654, 0.9719, 0.8335], ["O", 0.9367, 0.8854, 0.7619], ["Ga", 0.8453, 0.5273, 0.6581], ["Sc", 0.8638, 0.6747, 0.7261], ["O", 0.1346, 0.3526, 0.6431], ["O", 0.8507, 0.6849, 0.6423], ["Sc", 0.5208, 0.1557, 0.8557], ["O", 0.9937, 0.9989, 0.957], ["O", 0.6062, 0.7761, 0.643], ["O", 0.6425, 0.6391, 0.9105], ["O", 0.1548, 0.8586, 0.6426], ["O", 0.3831, 0.1579, 0.6444], ["O", 0.3665, 0.192, 0.9603], ["O", 0.0537, 0.7348, 0.743], ["Ga", 0.2536, 0.0808, 0.8902], ["O", 0.6692, 0.9379, 0.7435], ["O", 0.5331, 0.9981, 0.6426], ["Sc", 0.5094, 0.1614, 0.9349], ["O", 0.6924, 0.1742, 0.9147], ["O", 0.7612, 0.8952, 0.8696], ["O", 0.8332, 0.8153, 0.6989], ["O", 0.1775, 0.3262, 0.9613], ["O", 0.9882, 0.029, 0.6442], ["O", 0.0173, 0.272, 0.9103], ["Sc", 0.7942, 0.3641, 0.7181], ["Ga", 0.0388, 0.3202, 0.7195], ["O", 0.7484, 0.358, 0.8024], ["O", 0.2559, 0.3594, 0.8572], ["Sc", 0.6826, 0.971, 0.8238], ["O", 0.398, 0.0486, 0.897], ["O", 0.4657, 0.4594, 0.6409], ["O", 0.7181, 0.6229, 0.8613], ["O", 0.8305, 0.1622, 0.6419], ["O", 0.4647, 0.6885, 0.8586], ["O", 0.8907, 0.2586, 0.6927], ["O", 0.8179, 0.6956, 0.9611], ["O", 0.4691, 0.6011, 0.7969], ["O", 0.9973, 0.5128, 0.6421], ["O", 0.6228, 0.5194, 0.6854], ["Sc", 0.5292, 0.4506, 0.7266], ["Ga", 0.9895, 0.827, 0.9437], ["O", 0.2223, 0.6177, 0.8426], ["Sc", 0.7523, 0.4909, 0.8337], ["O", 0.493, 0.1191, 0.8099], ["Ga", 0.6762, 0.8242, 0.7125], ["Ga", 0.3041, 0.9822, 0.666], ["O", 0.5141, 0.3964, 0.8264], ["O", 0.861, 0.1753, 0.959], ["Ga", 0.5516, 0.496, 0.793], ["O", 0.6316, 0.8164, 0.9607], ["O", 0.3296, 0.6721, 0.9607], ["O", 0.9602, 0.6117, 0.8534]]}, "structure_after_r2scan": {"lattice_angstrom": [[9.567, 5.524, 0.0], [-9.567, 5.524, 0.0], [0.0, 0.0, 46.466]], "sites_fractional": [["Ga", 0.9999, 0.503, 0.6017], ["Ga", 0.1666, 0.8379, 0.6043], ["Ga", 0.0006, 0.0097, 0.6046], ["Ga", 0.1675, 0.3408, 0.6037], ["Ga", 0.3348, 0.6748, 0.6038], ["Ga", 0.3394, 0.1667, 0.6058], ["Ga", 0.4956, 0.4975, 0.6023], ["Ga", 0.6612, 0.8299, 0.6046], ["Ga", 0.5062, 0.0056, 0.6034], ["Ga", 0.6693, 0.3416, 0.6034], ["Ga", 0.8369, 0.6765, 0.6021], ["Ga", 0.8325, 0.1686, 0.602], ["N", 0.1669, 0.6717, 0.5898], ["N", 0.3366, 0.0017, 0.5903], ["N", 0.1729, 0.1738, 0.5919], ["N", 0.3327, 0.5063, 0.59], ["N", 0.5007, 0.8368, 0.5895], ["N", 0.4998, 0.3331, 0.5897], ["N", 0.6646, 0.6661, 0.5899], ["N", 0.8292, 0.9981, 0.5903], ["N", 0.6689, 0.175, 0.5898], ["N", 0.835, 0.5069, 0.5894], ["N", 0.0031, 0.8442, 0.5898], ["N", 0.9994, 0.3355, 0.5889], ["Ga", 0.1673, 0.668, 0.5479], ["Ga", 0.3338, 0.0003, 0.5484], ["Ga", 0.1681, 0.1676, 0.5488], ["Ga", 0.3329, 0.501, 0.548], ["Ga", 0.5001, 0.8336, 0.5479], ["Ga", 0.4996, 0.3326, 0.5479], ["Ga", 0.6664, 0.6668, 0.5479], ["Ga", 0.8326, 0.9988, 0.5482], ["Ga", 0.6667, 0.1678, 0.5478], ["Ga", 0.8333, 0.5006, 0.5476], ["Ga", 0.0011, 0.8353, 0.548], ["Ga", 0.0001, 0.3336, 0.5474], ["N", 0.0, 0.5, 0.5342], ["N", 0.1667, 0.8333, 0.5342], ["N", 0.0, 0.0, 0.5342], ["N", 0.1667, 0.3333, 0.5342], ["N", 0.3333, 0.6667, 0.5342], ["N", 0.3333, 0.1667, 0.5342], ["N", 0.5, 0.5, 0.5342], ["N", 0.6667, 0.8333, 0.5342], ["N", 0.5, 0.0, 0.5342], ["N", 0.6667, 0.3333, 0.5342], ["N", 0.8333, 0.6667, 0.5342], ["N", 0.8333, 0.1667, 0.5342], ["Ga", 0.0, 0.5, 0.492], ["Ga", 0.1667, 0.8333, 0.492], ["Ga", 0.0, 0.0, 0.492], ["Ga", 0.1667, 0.3333, 0.492], ["Ga", 0.3333, 0.6667, 0.492], ["Ga", 0.3333, 0.1667, 0.492], ["Ga", 0.5, 0.5, 0.492], ["Ga", 0.6667, 0.8333, 0.492], ["Ga", 0.5, 0.0, 0.492], ["Ga", 0.6667, 0.3333, 0.492], ["Ga", 0.8333, 0.6667, 0.492], ["Ga", 0.8333, 0.1667, 0.492], ["N", 0.1667, 0.6667, 0.4783], ["N", 0.3333, 1.0, 0.4783], ["N", 0.1667, 0.1667, 0.4783], ["N", 0.3333, 0.5, 0.4783], ["N", 0.5, 0.8333, 0.4783], ["N", 0.5, 0.3333, 0.4783], ["N", 0.6667, 0.6667, 0.4783], ["N", 0.8333, 1.0, 0.4783], ["N", 0.6667, 0.1667, 0.4783], ["N", 0.8333, 0.5, 0.4783], ["N", 0.0, 0.8333, 0.4783], ["N", 1.0, 0.3333, 0.4783], ["Ga", 0.1667, 0.6667, 0.4361], ["Ga", 0.3333, 1.0, 0.4361], ["Ga", 0.1667, 0.1667, 0.4361], ["Ga", 0.3333, 0.5, 0.4361], ["Ga", 0.5, 0.8333, 0.4361], ["Ga", 0.5, 0.3333, 0.4361], ["Ga", 0.6667, 0.6667, 0.4361], ["Ga", 0.8333, 1.0, 0.4361], ["Ga", 0.6667, 0.1667, 0.4361], ["Ga", 0.8333, 0.5, 0.4361], ["Ga", 0.0, 0.8333, 0.4361], ["Ga", 1.0, 0.3333, 0.4361], ["N", 0.0, 0.5, 0.4224], ["N", 0.1667, 0.8333, 0.4224], ["N", 0.0, 0.0, 0.4224], ["N", 0.1667, 0.3333, 0.4224], ["N", 0.3333, 0.6667, 0.4224], ["N", 0.3333, 0.1667, 0.4224], ["N", 0.5, 0.5, 0.4224], ["N", 0.6667, 0.8333, 0.4224], ["N", 0.5, 0.0, 0.4224], ["N", 0.6667, 0.3333, 0.4224], ["N", 0.8333, 0.6667, 0.4224], ["N", 0.8333, 0.1667, 0.4224], ["Ga", 0.0, 0.5, 0.3803], ["Ga", 0.1667, 0.8333, 0.3803], ["Ga", 0.0, 0.0, 0.3803], ["Ga", 0.1667, 0.3333, 0.3803], ["Ga", 0.3333, 0.6667, 0.3803], ["Ga", 0.3333, 0.1667, 0.3803], ["Ga", 0.5, 0.5, 0.3803], ["Ga", 0.6667, 0.8333, 0.3803], ["Ga", 0.5, 0.0, 0.3803], ["Ga", 0.6667, 0.3333, 0.3803], ["Ga", 0.8333, 0.6667, 0.3803], ["Ga", 0.8333, 0.1667, 0.3803], ["N", 0.1667, 0.6667, 0.3665], ["N", 0.3333, 1.0, 0.3665], ["N", 0.1667, 0.1667, 0.3665], ["N", 0.3333, 0.5, 0.3665], ["N", 0.5, 0.8333, 0.3665], ["N", 0.5, 0.3333, 0.3665], ["N", 0.6667, 0.6667, 0.3665], ["N", 0.8333, 1.0, 0.3665], ["N", 0.6667, 0.1667, 0.3665], ["N", 0.8333, 0.5, 0.3665], ["N", 0.0, 0.8333, 0.3665], ["N", 1.0, 0.3333, 0.3665], ["H", 0.3333, 1.0, 0.3445], ["H", 0.1667, 0.1667, 0.3445], ["H", 0.3333, 0.5, 0.3445], ["H", 0.5, 0.8333, 0.3445], ["H", 0.6667, 0.6667, 0.3445], ["H", 0.6667, 0.1667, 0.3445], ["H", 0.8333, 0.5, 0.3445], ["H", 0.0, 0.8333, 0.3445], ["H", 1.0, 0.3333, 0.3445], ["Ga", 0.0005, 0.4941, 0.9979], ["Ga", 0.165, 0.8302, 0.9988], ["Ga", 0.9997, 0.9955, 0.999], ["Ga", 0.1668, 0.329, 0.0016], ["Ga", 0.3301, 0.6617, 0.0015], ["Ga", 0.3359, 0.1642, 0.9992], ["Ga", 0.4967, 0.492, 0.0029], ["Ga", 0.6633, 0.8308, 0.0013], ["Ga", 0.4986, 0.9972, 0.001], ["Ga", 0.6684, 0.329, 0.9991], ["Ga", 0.8324, 0.6651, 0.0016], ["Ga", 0.8357, 0.1641, 0.9989], ["N", 0.1632, 0.6624, 0.0133], ["N", 0.3314, 0.9962, 0.0136], ["N", 0.1666, 0.1606, 0.0135], ["N", 0.3318, 0.4966, 0.0149], ["N", 0.4971, 0.8296, 0.0145], ["N", 0.5032, 0.3287, 0.0147], ["N", 0.6642, 0.6639, 0.0145], ["N", 0.8332, 0.9961, 0.013], ["N", 0.6687, 0.162, 0.0137], ["N", 0.8353, 0.4981, 0.0126], ["N", 0.9991, 0.832, 0.0141], ["N", 0.9999, 0.3297, 0.0143], ["Ga", 0.1653, 0.666, 0.0553], ["Ga", 0.3327, 0.9995, 0.0555], ["Ga", 0.1668, 0.1654, 0.0556], ["Ga", 0.3328, 0.4996, 0.0565], ["Ga", 0.4995, 0.8331, 0.0562], ["Ga", 0.5007, 0.332, 0.0561], ["Ga", 0.6666, 0.6666, 0.0563], ["Ga", 0.834, 0.0003, 0.0554], ["Ga", 0.6674, 0.1662, 0.0555], ["Ga", 0.8339, 0.4993, 0.0552], ["Ga", 0.0005, 0.834, 0.0558], ["Ga", 0.9997, 0.3332, 0.0557], ["N", 0.0, 0.5, 0.0697], ["N", 0.1667, 0.8333, 0.0697], ["N", 0.0, 0.0, 0.0697], ["N", 0.1667, 0.3333, 0.0697], ["N", 0.3333, 0.6667, 0.0697], ["N", 0.3333, 0.1667, 0.0697], ["N", 0.5, 0.5, 0.0697], ["N", 0.6667, 0.8333, 0.0697], ["N", 0.5, 0.0, 0.0697], ["N", 0.6667, 0.3333, 0.0697], ["N", 0.8333, 0.6667, 0.0697], ["N", 0.8333, 0.1667, 0.0697], ["Ga", 0.0, 0.5, 0.1118], ["Ga", 0.1667, 0.8333, 0.1118], ["Ga", 0.0, 0.0, 0.1118], ["Ga", 0.1667, 0.3333, 0.1118], ["Ga", 0.3333, 0.6667, 0.1118], ["Ga", 0.3333, 0.1667, 0.1118], ["Ga", 0.5, 0.5, 0.1118], ["Ga", 0.6667, 0.8333, 0.1118], ["Ga", 0.5, 0.0, 0.1118], ["Ga", 0.6667, 0.3333, 0.1118], ["Ga", 0.8333, 0.6667, 0.1118], ["Ga", 0.8333, 0.1667, 0.1118], ["N", 0.1667, 0.6667, 0.1256], ["N", 0.3333, 1.0, 0.1256], ["N", 0.1667, 0.1667, 0.1256], ["N", 0.3333, 0.5, 0.1256], ["N", 0.5, 0.8333, 0.1256], ["N", 0.5, 0.3333, 0.1256], ["N", 0.6667, 0.6667, 0.1256], ["N", 0.8333, 1.0, 0.1256], ["N", 0.6667, 0.1667, 0.1256], ["N", 0.8333, 0.5, 0.1256], ["N", 0.0, 0.8333, 0.1256], ["N", 1.0, 0.3333, 0.1256], ["Ga", 0.1667, 0.6667, 0.1677], ["Ga", 0.3333, 1.0, 0.1677], ["Ga", 0.1667, 0.1667, 0.1677], ["Ga", 0.3333, 0.5, 0.1677], ["Ga", 0.5, 0.8333, 0.1677], ["Ga", 0.5, 0.3333, 0.1677], ["Ga", 0.6667, 0.6667, 0.1677], ["Ga", 0.8333, 1.0, 0.1677], ["Ga", 0.6667, 0.1667, 0.1677], ["Ga", 0.8333, 0.5, 0.1677], ["Ga", 0.0, 0.8333, 0.1677], ["Ga", 1.0, 0.3333, 0.1677], ["N", 0.0, 0.5, 0.1815], ["N", 0.1667, 0.8333, 0.1815], ["N", 0.0, 0.0, 0.1815], ["N", 0.1667, 0.3333, 0.1815], ["N", 0.3333, 0.6667, 0.1815], ["N", 0.3333, 0.1667, 0.1815], ["N", 0.5, 0.5, 0.1815], ["N", 0.6667, 0.8333, 0.1815], ["N", 0.5, 0.0, 0.1815], ["N", 0.6667, 0.3333, 0.1815], ["N", 0.8333, 0.6667, 0.1815], ["N", 0.8333, 0.1667, 0.1815], ["Ga", 0.0, 0.5, 0.2236], ["Ga", 0.1667, 0.8333, 0.2236], ["Ga", 0.0, 0.0, 0.2236], ["Ga", 0.1667, 0.3333, 0.2236], ["Ga", 0.3333, 0.6667, 0.2236], ["Ga", 0.3333, 0.1667, 0.2236], ["Ga", 0.5, 0.5, 0.2236], ["Ga", 0.6667, 0.8333, 0.2236], ["Ga", 0.5, 0.0, 0.2236], ["Ga", 0.6667, 0.3333, 0.2236], ["Ga", 0.8333, 0.6667, 0.2236], ["Ga", 0.8333, 0.1667, 0.2236], ["N", 0.1667, 0.6667, 0.2373], ["N", 0.3333, 1.0, 0.2373], ["N", 0.1667, 0.1667, 0.2373], ["N", 0.3333, 0.5, 0.2373], ["N", 0.5, 0.8333, 0.2373], ["N", 0.5, 0.3333, 0.2373], ["N", 0.6667, 0.6667, 0.2373], ["N", 0.8333, 1.0, 0.2373], ["N", 0.6667, 0.1667, 0.2373], ["N", 0.8333, 0.5, 0.2373], ["N", 0.0, 0.8333, 0.2373], ["N", 1.0, 0.3333, 0.2373], ["H", 0.3333, 1.0, 0.2593], ["H", 0.1667, 0.1667, 0.2593], ["H", 0.3333, 0.5, 0.2593], ["H", 0.5, 0.8333, 0.2593], ["H", 0.6667, 0.6667, 0.2593], ["H", 0.6667, 0.1667, 0.2593], ["H", 0.8333, 0.5, 0.2593], ["H", 0.0, 0.8333, 0.2593], ["H", 1.0, 0.3333, 0.2593], ["O", 0.3242, 0.4586, 0.9161], ["Ga", 0.5138, 0.3412, 0.664], ["O", 0.6735, 0.3448, 0.8631], ["O", 0.215, 0.1827, 0.9148], ["O", 0.6581, 0.9685, 0.6891], ["O", 0.6853, 0.305, 0.9606], ["Sc", 0.6824, 0.9988, 0.896], ["Ga", 0.112, 0.6507, 0.8285], ["Sc", 0.5682, 0.0551, 0.7241], ["O", 0.1787, 0.6289, 0.9022], ["Ga", 0.1588, 0.528, 0.6584], ["Ga", 0.8385, 0.8072, 0.8], ["Sc", 0.1309, 0.9444, 0.7649], ["O", 0.6364, 0.2129, 0.6934], ["O", 0.8303, 0.16, 0.7978], ["Ga", 0.5658, 0.6255, 0.6639], ["Ga", 0.6455, 0.6557, 0.9491], ["Sc", 0.8986, 0.3532, 0.7795], ["O", 0.5071, 0.3178, 0.9141], ["Sc", 0.3416, 0.5123, 0.8316], ["Ga", 0.23, 0.1648, 0.7052], ["Ga", 0.4852, 0.8435, 0.6663], ["Ga", 0.1313, 0.6611, 0.7596], ["O", 0.7437, 0.6184, 0.798], ["O", 0.4811, 0.8676, 0.7981], ["Sc", 0.9918, 0.8781, 0.6667], ["Ga", 0.3766, 0.3388, 0.9382], ["O", 0.3208, 0.6833, 0.6441], ["O", 0.237, 0.8309, 0.8444], ["O", 0.0514, 0.5545, 0.7941], ["O", 0.1013, 0.2179, 0.6963], ["O", 0.722, 0.4799, 0.7361], ["O", 0.3382, 0.4483, 0.7342], ["O", 0.7249, 0.2343, 0.7492], ["Sc", 0.909, 0.814, 0.8713], ["O", 0.9973, 0.4612, 0.7407], ["O", 0.2089, 0.83, 0.7849], ["Ga", 0.3343, 0.5992, 0.7184], ["O", 0.397, 0.921, 0.6904], ["Ga", 0.1952, 0.3153, 0.8925], ["O", 0.5031, 0.491, 0.9634], ["O", 0.1722, 0.9943, 0.6891], ["O", 0.9653, 0.746, 0.9074], ["O", 0.4894, 0.3479, 0.767], ["Ga", 0.6199, 0.6966, 0.8792], ["Ga", 1.0, 0.2014, 0.663], ["O", 0.9677, 0.8428, 0.8282], ["Sc", 0.3382, 0.7437, 0.8735], ["Ga", 0.3201, 0.249, 0.8273], ["O", 0.3198, 0.6985, 0.7483], ["Sc", 0.2346, 0.2957, 0.7634], ["O", 0.2286, 0.0688, 0.8043], ["Ga", 0.7028, 0.1328, 0.6678], ["O", 0.1756, 0.5088, 0.6966], ["O", 0.7214, 0.8822, 0.7983], ["Sc", 0.5299, 0.7626, 0.771], ["O", 0.499, 0.8296, 0.9073], ["O", 0.9022, 0.5768, 0.694], ["O", 0.4865, 0.6981, 0.6924], ["O", 0.0261, 0.2434, 0.7538], ["O", 0.3453, 0.1387, 0.8541], ["Sc", 0.1841, 0.502, 0.936], ["Ga", 0.4742, 0.8206, 0.9462], ["O", 0.006, 0.4612, 0.9587], ["O", 0.4553, 0.0686, 0.7573], ["O", 0.105, 0.973, 0.8731], ["O", 0.612, 0.0171, 0.8587], ["O", 0.2485, 0.3358, 0.8034], ["Ga", 0.0043, 0.6037, 0.8946], ["O", 0.8543, 0.4558, 0.9118], ["O", 0.1401, 0.8234, 0.9603], ["O", 0.2104, 0.1249, 0.7437], ["Ga", 0.5884, 0.2452, 0.7764], ["Sc", 0.8557, 0.0502, 0.767], ["O", 0.4902, 0.981, 0.9612], ["Sc", 0.6823, 0.4616, 0.8976], ["O", 0.6845, 0.3783, 0.6436], ["Ga", 0.8364, 0.3144, 0.9388], ["O", 0.4161, 0.2874, 0.6986], ["Ga", 0.0286, 0.1713, 0.9436], ["O", 0.6337, 0.6818, 0.7382], ["Ga", 0.3885, 0.9639, 0.7917], ["Ga", 0.1679, 0.9525, 0.8366], ["O", 0.9389, 0.9196, 0.7686], ["Ga", 0.8494, 0.5375, 0.6574], ["Sc", 0.8475, 0.6768, 0.7251], ["O", 0.1403, 0.3607, 0.6427], ["O", 0.8563, 0.6952, 0.6418], ["Sc", 0.5312, 0.1496, 0.8602], ["O", 0.9978, 0.9945, 0.9572], ["O", 0.6112, 0.7838, 0.6431], ["O", 0.6347, 0.6149, 0.912], ["O", 0.1622, 0.8652, 0.6431], ["O", 0.3869, 0.1641, 0.6449], ["O", 0.3731, 0.1887, 0.9608], ["O", 0.0355, 0.7484, 0.7437], ["Ga", 0.27, 0.083, 0.8921], ["O", 0.6702, 0.9456, 0.7433], ["O", 0.5404, 0.0067, 0.6423], ["Sc", 0.5154, 0.1526, 0.936], ["O", 0.6949, 0.1638, 0.9151], ["O", 0.7732, 0.8821, 0.8824], ["O", 0.846, 0.8349, 0.6986], ["O", 0.182, 0.3231, 0.962], ["O", 0.9977, 0.0363, 0.6447], ["O", 0.0319, 0.2801, 0.9118], ["Sc", 0.8092, 0.3813, 0.716], ["Ga", 0.0481, 0.3382, 0.7182], ["O", 0.745, 0.3729, 0.7982], ["O", 0.2528, 0.3328, 0.8564], ["Sc", 0.6565, 0.0115, 0.8175], ["O", 0.4069, 0.04, 0.8991], ["O", 0.4684, 0.4649, 0.6415], ["O", 0.7268, 0.621, 0.8626], ["O", 0.8392, 0.1679, 0.6414], ["O", 0.4702, 0.6716, 0.8598], ["O", 0.9033, 0.2735, 0.6911], ["O", 0.821, 0.6939, 0.9621], ["O", 0.4625, 0.5954, 0.7942], ["O", 0.9993, 0.5185, 0.6418], ["O", 0.6279, 0.5307, 0.6856], ["Sc", 0.5341, 0.4594, 0.7266], ["Ga", 0.9927, 0.8211, 0.9442], ["O", 0.2231, 0.5877, 0.8438], ["Sc", 0.752, 0.4923, 0.8329], ["O", 0.5291, 0.1179, 0.8127], ["Ga", 0.6872, 0.838, 0.7123], ["Ga", 0.3108, 0.989, 0.6667], ["O", 0.5065, 0.4039, 0.8269], ["O", 0.8679, 0.1712, 0.9593], ["Ga", 0.5557, 0.498, 0.7926], ["O", 0.6297, 0.8078, 0.9609], ["O", 0.3269, 0.6609, 0.9612], ["O", 0.9604, 0.5959, 0.8543]]}, "definitions": "The barrier for holes is the channel's valence edge less the insulator's, and that for electrons is the insulator's conduction edge less the channel's. By our own rule, the glass's valence edge passes over one filled level for every 20 anions, which in oxides usually puts it 0.2 to 0.7 eV under the highest, and with nitrogen can put it further. Its conduction edge passes over up to as many empty levels that are spread over fewer than ten atoms.", "run_times": ["r²SCAN and HSE06 on the channel's crystal (4 atoms): 11 s on 16 vCPUs (Intel Xeon).", "melt, quench and vibrations of the glass with PET-MAD, 6 runs (120 atoms): 2,672 to 3,173 s each on 4 vCPUs (AMD EPYC).", "r²SCAN relaxation of the glass in the DFT code, 6 runs (120 atoms): 121 to 399 s each on 16 vCPUs (AMD EPYC, Intel Xeon).", "levels of the glass in the DFT code, once with HSE06 and twice with dielectric-dependent PBE0, 6 runs (120 atoms): 369 to 924 s each on 16 vCPUs (AMD EPYC, Intel Xeon).", "melt and quench of the insulator on the channel with PET-MAD, 10 runs (302 atoms): 1,100 to 2,052 s each on 16 vCPUs (AMD EPYC, Intel Xeon).", "r²SCAN relaxation of the stack in the DFT code, 10 runs (392 atoms): 289 to 1,591 s each on 16 vCPUs (AMD EPYC, Intel Xeon)."]}